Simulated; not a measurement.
{"formula": "GeS", "space_group": "P2_1/m", "property": "point defect", "of": {"defect": "Al on Ge's site"}, "method": {"name": "r²SCAN+rVV10 supercell at one k-point, searched from several starting structures in PBEsol, corrected for its size, and set against HSE06's band edges", "program": "VASP 6.6.1, with our DFT code for the band edges and the permittivity, and pydefect 0.10.1 for the correction"}, "notes": ["Charges from +1 to −1 were calculated, in a supercell of 48 atoms whose images lie 10.6 Å apart. There, at one mean-value k-point, away from Γ, VASP relaxed nine defect structures with PBEsol, and then, with r²SCAN+rVV10, the best at each charge that the defect held. A relaxation stops, often at its first step in the second functional, once it is predicted to gain under 4 meV more in the first or 8 meV in the second, and that gain is counted. One that runs out of steps may have up to 50 meV left. The size correction (after Kumagai and Oba) uses a static permittivity of 10 to 40 by axis."], "caution": "Some of these results are doubtful; see the notes after them.", "values": {"host_band_gap_eV": 0.47, "stable_charges": [1, 0, -1], "transition_levels": [{"charges": "+1/0", "above_valence_band_eV": 0.11, "below_conduction_band_eV": 0.36}, {"charges": "0/-1", "above_valence_band_eV": 0.17, "below_conduction_band_eV": 0.29}], "formation_energy_with_fermi_level_at_valence_band_top_eV": {"+1": 1.22, "0": 1.32, "-1": 1.5}, "formation_energy_with_fermi_level_in_mid_gap_eV": 1.27, "growth_for_these_energies": {"favours_the_defect": "most", "chemical_potentials_from_elements_at_0_K_eV": {"Al": -2.25, "Ge": 0.0}, "in_equilibrium_with": ["the phases into which the crystal would decompose, in its place", "elemental Ge", "solid GeS₂ from the Materials Project", "solid Al₂S₃ from the Materials Project"]}, "unpaired_electrons": {"+1": 0, "0": 1, "-1": 0}, "capture_of_a_carrier": {"charge_before": 0, "captures": "electron", "zero_phonon_line_eV": 0.29, "relaxation_energy_eV": 0.43, "mean_phonon_energy_meV": 27, "huang_rhys_factor": 15.5, "classical_barrier_to_nonradiative_capture_eV": 0.01, "emission_peak_if_radiative_eV": null, "emission_width_at_300_K_eV": null}}, "structure": {"cell": {"a": 4.495, "b": 3.636, "c": 5.639, "beta": 110.66}, "sites": [["Ge", "2e", 0.2421, 0.25, 0.389], ["S", "2e", 0.1326, 0.25, 0.7771]], "relaxed_in": "r²SCAN+rVV10", "starting_structure": "a calculated one from the Alexandria database"}, "ground_state": {"method": "r²SCAN+rVV10", "program": "our DFT code", "energy_above_hull_meV_per_atom": 50, "magnetic_order": "none"}, "notes_on_the_results": {"notes": ["The perfect crystal gains by a distortion that a defect or a carrier set off in another calculation, so it is probably unstable at 0 K, and these numbers are for the undistorted form.", "Aligned by the mean electrostatic potential, HSE06's valence-band top lies 0.11 eV below r²SCAN+rVV10's, and its conduction-band bottom 0.18 eV above r²SCAN+rVV10's, whose gap is 0.18 eV with the supercell's settings. Unless it is said below, a deep level stays put while those edges move, so its depth changes by that edge's shift.", "At a charge of −1, it has 3 S at 2.33 Å and 2 Ge at 2.63 to 2.69 Å, where Ge had 3 S at 2.42 Å and 2 Ge at 2.86 Å. At a charge of 0, with one unpaired electron and 62% of the atoms' spin on two Ge, one Al and two S, it has 3 S at 2.29 to 2.34 Å and 2 Ge at 2.73 to 2.80 Å, where Ge had 3 S at 2.42 Å and 2 Ge at 2.86 Å, and lies 0.3 Å off the site. At a charge of +1, it has 3 S at 2.26 to 2.32 Å and 2 Ge at 2.80 to 2.88 Å, where Ge had 3 S at 2.42 Å and 2 Ge at 2.86 Å, and lies 0.3 Å off the site.", "These energies put the crystal 50 meV per atom above its competing phases of other formulas, so it is taken as level with them, which narrows the chemical potentials' range or fixes them.", "At a charge of 0 the defect can capture an electron from the conduction-band bottom, which frees 0.29 eV. The atoms then move, by 2.9 amu^½ Å in mass-weighted distance, and give 0.43 eV to phonons, which is more than that, so it gives off no light. Of that relaxation, 0.09 eV is the correction for the cell's size, mostly for the ions' polarisation beyond it. The motion and its forces are only those within the cell. By the forces that set off that motion, the phonons' mean energy is 27 meV, and so the Huang–Rhys factor is 15. The two states' parabolas cross 0.01 eV up, which is the classical barrier to capture without light. Any error in HSE06's gap passes into these energies. Stiff modes rule the phonons' mean energy, so the Huang–Rhys factor is a lower bound. In our tests in GaN, this method's emission peaks were 0.15 to 0.9 eV too low.", "At a charge of +1 at least one starting structure didn't settle, or rearranged the whole cell, and is left out.", "The level (+1/0) lies inside r²SCAN's own valence band, and would leave the gap if it moved with that edge to HSE06's. The level (+1/0) lies so near the valence-band top that the charge +1 may not be stable. The charge 0 is stable by only 0.03 eV, which is within this method's error, so it may not be stable at all. Only the nearest neighbours are listed, so longer bonds may be left out.", "The remaining notes are on the crystal's structure and ground state.", "Another structure of this formula, a measured one (COD 2107064) in space group Pnma, whose strongest bonds, judged by their lengths, form layers, lies 30 meV per atom below the crystal.", "In r²SCAN+rVV10, a gap as narrow as this crystal's is often half the real one, or less."], "on_the_method": {"known_error": "Twenty donors' levels were 0.15 eV from measured ones on average, but the seven deeper than 0.1 eV were 0.4 off and the worst 1.4; formation energies were 0.5 eV off for Schottky and Frenkel pairs, nearly all in halides, and a like calculation of neutral oxygen vacancies was 0.8 eV off."}}, "run_times": {"this_property": ["Our DFT code, r²SCAN single point, 2 runs (4 atoms): 4 s (96 k-points) and 8 s (420 k-points) on 4 vCPUs (AMD EPYC).", "Our DFT code, r²SCAN single point with band energies, 4 runs (4 atoms, 270 k-points): from 5 s (bands at 20 k-points) to 10 s (bands at 390 k-points) on 4 vCPUs (AMD EPYC), summing to 29 s.", "Our DFT code, HSE06 single point with band energies, 3 runs (4 atoms, 180 k-points): from 54 s (bands at 5 k-points) to 69 s (bands at 10 k-points) on 16 vCPUs (AMD EPYC), summing to 3.0 min.", "Our DFT code, r²SCAN single point with band energies (4 atoms, 200 k-points, bands at 4 k-points): 6 s on 4 vCPUs (AMD EPYC).", "Our DFT code, r²SCAN DFPT Γ-point phonons, permittivity and Born charges with their ground state (4 atoms, 420 k-points, further k-points of its own for the field's response): 32 s on 16 vCPUs (AMD EPYC).", "pydefect, finite-size charge corrections, 10 runs: 2 s each on 4 vCPUs (Intel Xeon), summing to 20 s.", "Its runs, timed or not, include those on the perfect crystal, and any on an element, but not those behind its hull of competing phases."]}}